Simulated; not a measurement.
{"formula": "Ge", "space_group": "Fd-3m", "property": "relaxed structure and ground state", "method": {"name": "HSEsol", "program": "dft", "in_general": "The crystal is relaxed with density functional theory in a plane-wave PAW code, using HSEsol, a hybrid of PBEsol with a quarter of exact exchange at short range, with spin. DFT starts from a learned potential's guess (PET-MAD or PET-OMat) where that lies near the starting structure, and from the starting structure too where the guess goes far. A few collinear magnetic orders are tried wherever a moment survives, and the relaxation keeps the starting symmetry unless such an order lowers it. All this is at 0 K, for perfectly ordered crystals, without zero-point energy, spin–orbit coupling, a Hubbard U or long-range dispersion forces. Here r²SCAN relaxes each crystal first and searches its magnetic orders. HSEsol then relaxes it again on a coarser k-mesh, and its energy is corrected to the usual mesh by the change that r²SCAN shows between the two. In HSE06, where we tested it, that leaves an error of about 2 meV per atom in an insulator, and up to 20 in a metal. Where both functionals give a crystal no moments and a gap of over 0.15 eV, and r²SCAN shows that the coarser mesh displaces its structure, that is corrected in the same way.", "caveats": ["HSEsol keeps HSE06's screening length, which HSE06's authors chose partly by its agreement with 13 solids' measured band gaps, and this crystal may have been among them."]}, "structure": {"origin_choice": 2, "cell": {"a": 5.633}, "sites": [["Ge", "8a", 0.125, 0.125, 0.125]], "relaxed_in": "HSEsol", "starting_structure": "a measured one from the Crystallography Open Database", "before_relaxation": {"space_group": "Fd-3m", "origin_choice": 2, "cell": {"a": 5.658}, "sites": [["Ge", "8a", 0.125, 0.125, 0.125]]}}, "values": {"volume_Å3_per_atom": 22.34, "density_g_per_cm3": 5.4, "formation_energy_eV_per_atom": 0.0, "band_gap_eV": 0.78, "least_direct_gap_eV": 0.91, "magnetic_order": "none"}, "measured": ["Measured at 298 K: a = 5.658 Å (Hom et al., Journal of Applied Crystallography, 1975; COD 9011999). The relaxed volume is 1.3% smaller."], "notes_on_the_results": {"notes": ["Relaxed Ge: space group Fd-3m, 2 atoms in the primitive cell, 22.34 Å³ per atom, 5.40 g/cm³", "Neighbours: Ge has 4 Ge at 2.44 Å [tetrahedron].", "Formation energy: 0.000 eV per atom, from Ge (space group Fd-3m).", "Magnetism: no moments.", "r²SCAN had relaxed the crystal to 22.82 Å³ per atom.", "Band gap (HSEsol): 0.78 eV, indirect, from Γ to L. The least direct gap is 0.91 eV, at Γ. On this structure r²SCAN's gap is 0.51 eV, and its least direct gap is 0.58 eV."]}, "run_times": {"this_calculation": ["r²SCAN single point, 4 runs (2 atoms): from 1 s (9×9×9 k-mesh) to 3 s (1,024 k-points) on 4 vCPUs (Intel Xeon), summing to 8 s.", "r²SCAN relaxation (2 atoms, 7×7×7 k-mesh, 4 steps): 2 s on 4 vCPUs (Intel Xeon 6975P-C).", "HSEsol relaxation (2 atoms, 6×6×6 k-mesh, 4 steps): 21 s on 16 vCPUs (Intel Xeon).", "r²SCAN single point with band energies, 3 runs (2 atoms, 8×8×8 k-mesh): from 1 s (bands at 12 k-points) to 2 s (bands at 108 k-points) on 4 vCPUs (Intel Xeon), summing to 4 s.", "HSEsol single point with band energies (2 atoms, 7×7×7 k-mesh, bands at 3 k-points): 6 s on 16 vCPUs (Intel Xeon).", "Together these used 8.1 vCPU-minutes."]}}